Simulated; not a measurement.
{"formula": "CdZnSe2", "space_group": "Pmn2_1", "property": "effective masses", "method": {"name": "r²SCAN+rVV10 without spin–orbit coupling or phonons, as the bare bands' conductivity masses, averaged over each edge's carriers at 300 K", "program": "The DFT code and BoltzTraP2 26.3.1", "known_error": "In our tests against HSE06 with spin–orbit coupling, r²SCAN's mean masses were 8% off for the electrons of 12 semiconductors and 13% off for the holes of nine, which were mostly too light."}, "notes": ["A carrier's mass is the harmonic mean over directions.", "The distance to the next band is the least at one k-point, among the states within 0.1 eV of the edge.", "The remaining notes are on the crystal's structure and ground state.", "The gap in r²SCAN+rVV10 is typically 20 to 30% too narrow, by our tests."], "values": {"electron_mass_mₑ": 0.12, "electron_masses_by_direction_mₑ": {"along c": 0.11, "along a": 0.12, "along b": 0.13}, "electron_density_of_states_mass_mₑ": 0.11, "effective_density_of_conduction_states_at_300_K_per_cm3": 9.8e+17, "conduction_bottom_at": "Γ", "distance_to_the_next_conduction_band_eV": 1.09, "hole_mass_mₑ": 0.65, "hole_masses_by_direction_mₑ": {"along a": 0.29, "along b": 1.7, "along c": 1.7}, "hole_density_of_states_mass_mₑ": 0.92, "effective_density_of_valence_states_at_300_K_per_cm3": 2.2e+19, "valence_top_at": "Γ", "distance_to_the_next_valence_band_eV": 0.06}, "structure": {"cell": {"a": 4.119, "b": 7.26, "c": 6.751}, "sites": [["Cd", "2a", 0, 0.0935, 0], ["Zn", "2a", 0, 0.4228, 0.4973], ["Se", "2a", 0, 0.1042, 0.6106], ["Se", "2a", 0, 0.4351, 0.1325]], "relaxed_in": "r²SCAN+rVV10", "starting_structure": "a calculated one from the Alexandria database"}, "ground_state": {"method": "r²SCAN+rVV10", "program": "dft", "energy_above_hull_meV_per_atom": 17, "magnetic_order": "none"}, "notes_on_the_results": {"notes": ["The remaining notes are on the crystal's structure and ground state.", "Another structure of this formula, one built by analogy in space group I-42d, lies 13 meV per atom below the crystal."]}, "run_times": {"this_property": ["r²SCAN+rVV10 single point with band energies (8 atoms, 54 k-points, bands at 60 k-points): 11 s on 4 vCPUs (AMD EPYC).", "r²SCAN+rVV10 single point with band energies, 5 runs (8 atoms, 54 k-points): from 8 s (bands at 120 k-points) to 15 s (bands at 320 k-points) on 16 vCPUs (AMD EPYC), summing to 58 s.", "BoltzTraP2, band interpolation and Boltzmann transport (8 atoms, 4 bands, 413 irreducible k-points): 16 s on 4 vCPUs (AMD EPYC).", "Together these used 17 vCPU-minutes."]}}